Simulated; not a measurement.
{"formula": "PbTaSbO6", "space_group": "P-31c", "property": "Bader charges", "method": {"name": "r²SCAN, with Bader's analysis of the density", "program": "our DFT code", "known_error": "In our tests on over 100 crystals, our DFT code's and VASP's mean charges of an element differed by 0.01 e in the median, and by about 0.3 e at most, in perchlorates, where our DFT code's match a calculation with all the electrons."}, "notes": ["A Bader charge is not an oxidation state: in a salt it's usually smaller, and in an alloy it also counts how the atoms share the space.", "Our own script averages the atoms' charges, and gives any maximum of the density on a bond between two like atoms of a non-metal or metalloid to those atoms.", "The values leave out spin–orbit coupling.", "The remaining notes are on the crystal's structure and ground state.", "The gap in r²SCAN is typically 20 to 30% too narrow, by our tests."], "structure": {"cell": {"a": 5.351, "c": 10.65}, "sites": [["Pb", "2b", 0, 0, 0], ["Ta", "2c", "1/3", "2/3", 0.25], ["Sb", "2d", "2/3", "1/3", 0.25], ["O", "12i", -0.0007, 0.3839, 0.147]], "relaxed_in": "r²SCAN", "starting_structure": "a calculated one from the Alexandria database"}, "values": {"mean_charges_e": {"Pb": 1.56, "Ta": 3.01, "Sb": 3.06, "O": -1.27}, "mean_basin_volumes_Å3": {"Pb": 22.3, "Ta": 9.2, "Sb": 9.1, "O": 15.3}}, "ground_state": {"method": "r²SCAN", "program": "our DFT code", "energy_above_hull_meV_per_atom": 51, "magnetic_order": "none"}, "run_times": {"this_property": ["Our DFT code, r²SCAN single point with Bader charges (18 atoms, 196 k-points): 30 s on 4 vCPUs (Intel Xeon)."]}}